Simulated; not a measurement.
{"property": "migration barrier of a dopant or an impurity", "host": "YF3", "host_structure": "orthorhombic", "guest": "Br", "defect": "interstitial Br", "charge": -1, "unpaired_electrons": 0, "choice_of_charge": "A rough first look in r²SCAN tried the charges +1 and −1. This one was taken as the lowest of those over part of the gap. It needn't be the stable one at a given Fermi level.", "definition": "The highest point of the lowest path that was found on which the guest can travel without end in at least one direction, counted from the defect's lowest form (a form is a relaxed local minimum), at a fixed charge and spin. As for diffusion in equilibrium, the path needn't pass through that form, though a guest that starts there has to get out of it first. The guest may take a host atom's site while that atom stays beside it (within 3.3 Å for the lowest form, unless the path has a lower one, and about 4.6 Å on the way, or 0.3 Å more in the larger cell). It leaves out the energy to form the defect, and any trapping at others.", "method": "Plane-wave PAW DFT in our DFT code, on the host's r²SCAN lattice, with the supercell fixed and all atoms free. Forms were relaxed from many starts and joined by climbing-image elastic bands, in r²SCAN at 420 eV, in 64 sites with one mean-value k-point. The search then went on from its low forms and hops in 256 sites with the Γ point. In all it took 203 relaxations and 156 bands in r²SCAN. r²SCAN's barrier is from single points on the deciding structures, at 520 eV with one mean-value k-point. HSE06's adds to each of those the change from r²SCAN to HSE06 in the 64-site cell, where both relaxed the forms and the bands. HSE06 had no search of its own. The barrier has no spin polarisation. Single points at 420 eV, with the searches' k-points, then tested the lowest form and the highest saddle against r²SCAN's triplet and, if that lay under 2.5 eV above, against a start with opposite spins. Warnings about magnetism can come from those. A charged cell has a uniform background, and no correction, which would nearly cancel in a barrier. There is no zero-point, thermal, spin–orbit or added dispersion term.", "known_errors": "Against measured barriers of interstitials, r²SCAN missed 13 in covalent semiconductors, mostly silicon, by 0.11 eV on average (at worst 0.75 too low); 5 of H, Li and He in TiO₂, SnO₂ and In₂O₃ by 0.42 eV on average (at worst 1.15 too low); and 10 loosely measured ones, most in nitrides, by 0.43 eV on average (at worst 1.15 too low). HSE06 did about as well. None was of a halogen or in HfO₂, ZrO₂ or Al₂O₃, and a measured barrier can include trapping or be along a harder direction. The search can miss a lower form or path. A second one, with other random starts and twice the effort, moved 3 of 97 barriers by over 0.1 eV. VASP, on the same structures, came within 0.02 eV of 18 r²SCAN barriers of closed-shell defects in hosts with a gap, on average, and 0.11 at worst.", "migration_barrier_eV": {"r2SCAN": 1.06, "HSE06": 1.05}, "r2SCAN_barrier_is_for_travel": "within the (1 0 0) plane", "directions": {"about": "These are r²SCAN's as relaxed, and those by extent count from form A. Directions and planes are in the conventional cell, and stand for their equivalents, which together may span more dimensions than one path does. All but the lowest had a lighter search, and so are upper bounds.", "r2SCAN_barriers_by_extent_of_travel_eV": {"within the (1 0 0) plane": 1.06, "in all three dimensions": 1.23}}, "path": {"about": "Structures and energies here are r²SCAN's as relaxed, before the final single points, and energies count from form A. A letter stands for all of a form's copies by symmetry, and a hop may be taken either way. Up to five of the lowest forms are listed, with those on the path. Other atoms than those named may lie well off their sites.", "forms": {"A": {"r2SCAN_energy_eV": 0.0, "is": "Br 0.4 Å from a site of F, with a displaced F atom 3.0 Å from it. Nearest to the guest are 3 Y at 2.64 to 2.76 Å and 11 F at 2.74 to 3.14 Å."}, "B": {"r2SCAN_energy_eV": 0.15, "is": "Br on a site of F, with a displaced F atom 2.9 Å from it. Nearest to the guest are 3 Y at 2.63 to 2.73 Å and 12 F at 2.74 to 3.20 Å."}, "C": {"r2SCAN_energy_eV": 0.31, "is": "Br 0.3 Å from a site of F, with a displaced F atom 4.2 Å from it. Nearest to the guest are 3 Y at 2.67 to 2.72 Å, 9 F at 2.74 to 2.98 Å and 2 F at 3.18 to 3.27 Å."}, "D": {"r2SCAN_energy_eV": 0.35, "is": "Br on a site of F, with a displaced F atom 3.1 Å from it. Nearest to the guest are 3 Y at 2.65 to 2.77 Å and 12 F at 2.78 to 3.27 Å."}, "E": {"r2SCAN_energy_eV": 0.36, "is": "Br on a site of F, with a displaced F atom 3.0 Å from it. Nearest to the guest are 3 Y at 2.62 to 2.71 Å and 11 F at 2.75 to 3.18 Å."}, "F": {"r2SCAN_energy_eV": 0.6, "is": "Br between the sites, with a displaced F atom 2.6 Å from it. Nearest to the guest are 9 F at 2.57 to 3.18 Å, 3 Y at 2.73 to 2.82 Å and 1 Y at 3.16 Å."}, "G": {"r2SCAN_energy_eV": 0.79, "is": "Br 0.4 Å from a site of F, with a displaced F atom 3.5 Å from it. Nearest to the guest are 3 Y at 2.65 to 2.75 Å, 10 F at 2.66 to 3.14 Å and 1 Y at 3.15 Å."}, "H": {"r2SCAN_energy_eV": 0.82, "is": "Br 0.5 Å from a site of F, with a displaced F atom 2.9 Å from it. Nearest to the guest are 3 Y at 2.64 to 2.74 Å, 11 F at 2.65 to 3.16 Å and 1 Y at 3.11 Å."}, "I": {"r2SCAN_energy_eV": 0.84, "is": "Br 0.5 Å from a site of F, with a displaced F atom 2.9 Å from it. Nearest to the guest are 3 Y at 2.64 to 2.79 Å, 11 F at 2.65 to 3.28 Å and 1 Y at 3.19 Å."}}, "hops": [{"hop": 1, "between": ["D", "A"], "largest_moves": "F by 1.4 Å and F by 1.2 Å", "r2SCAN_energies_along_it_eV": [0.35, 0.44, 0.52, 0.38, 0.16, 0.04, 0.0]}, {"hop": 2, "between": ["C", "D"], "largest_moves": "F by 1.2 Å, F by 1.1 Å and Br by 0.5 Å", "r2SCAN_energies_along_it_eV": [0.31, 0.38, 0.48, 0.47, 0.39, 0.35]}, {"hop": 3, "between": ["F", "C"], "largest_moves": "F by 2.4 Å, F by 2.0 Å, Br by 1.5 Å and F by 1.2 Å", "r2SCAN_energies_along_it_eV": [0.6, 0.65, 0.74, 0.9, 0.98, 0.9, 0.61, 0.42, 0.33, 0.31, 0.31]}, {"hop": 4, "between": ["F", "I"], "largest_moves": "F by 1.5 Å and Br by 0.8 Å", "r2SCAN_energies_along_it_eV": [0.6, 0.66, 0.79, 1.05, 0.84]}, {"hop": 5, "between": ["I", "H"], "largest_moves": "F by 1.5 Å, F by 1.3 Å and F by 1.1 Å", "r2SCAN_energies_along_it_eV": [0.84, 0.92, 0.97, 0.96, 0.9, 0.82]}, {"hop": 6, "between": ["G", "H"], "largest_moves": "F by 0.7 Å", "r2SCAN_energies_along_it_eV": [0.79, 0.82, 0.84, 0.83, 0.82]}, {"hop": 7, "between": ["F", "G"], "largest_moves": "F by 2.3 Å, Br by 1.9 Å, F by 1.7 Å and F by 1.3 Å", "r2SCAN_energies_along_it_eV": [0.6, 0.68, 0.81, 0.89, 1.01, 1.06, 0.95, 0.89, 0.86, 0.83, 0.79], "is_the_highest": true}], "a_sequence_of_hops_that_repeats": [1, 2, 3, 4, 5, 6, 7, 3, 2, 1], "at_the_highest_saddle": "Nearest to the guest are 9 F at 2.60 to 3.16 Å and at least 3 Y at 2.68 to 2.85 Å."}, "r2SCAN_as_relaxed_by_sites_in_the_supercell_eV": {"64": 1.31, "256": 1.06, "64, for the larger cell's form and saddle": 1.34}, "structures": {"about": "The cells are the host's r²SCAN ones. The atoms are those within 4.5 Å of the guest, in Å from it, as r²SCAN relaxed them. The saddle needn't lie beside the lowest form.", "space_group": "Pnma (62)", "conventional_cell_ang": [[6.374, 0.0, 0.0], [0.0, 6.862, 0.0], [0.0, 0.0, 4.377]], "supercell_ang": [[12.748, 0.0, -8.754], [-12.748, 0.0, -8.754], [0.0, 13.723, 8.754]], "lowest_form": ["Br 0.00 0.00 0.00", "Y 2.49 0.40 0.78", "Y -0.97 0.42 -2.47", "F -2.39 -0.93 0.98", "F -1.27 -1.85 -1.60", "Y -1.03 0.48 2.51", "F 0.99 1.86 1.94", "F 0.87 -0.90 -2.65", "F -2.28 1.69 0.90", "F 1.02 -0.33 2.81", "F 2.07 -1.79 1.35", "F -0.23 -3.00 0.65", "F -1.16 2.51 -1.41", "F 2.46 -1.70 -0.88", "F 0.97 1.67 -2.48", "F 2.10 2.54 -0.22", "F -3.11 0.40 -1.60", "Y 0.80 -3.00 -1.69", "F -1.06 -1.75 3.01", "F 3.33 0.55 -1.42", "Y -2.41 -3.02 0.01", "F -0.24 3.85 0.65", "Y 0.88 -3.01 2.73", "Y -4.11 0.40 0.51", "Y 0.75 3.79 -1.61", "F -1.18 2.63 3.04", "F -3.21 0.44 2.96", "F -2.26 -0.86 -3.71", "Y 2.30 0.39 -3.83"], "highest_saddle": ["Br 0.00 0.00 0.00", "F -1.38 2.20 0.14", "F 1.71 0.49 1.91", "Y -0.19 1.95 -1.83", "Y 1.56 -2.13 0.61", "F -0.56 -2.28 1.38", "F 0.17 -2.39 -1.38", "Y -1.89 -1.71 -1.27", "F -2.01 0.47 -2.01", "F 2.18 1.81 -1.10", "F -1.88 0.39 2.39", "F -3.08 -0.46 0.24", "F 1.13 0.39 -2.93", "Y 0.04 1.67 2.82", "F 3.31 -0.56 0.27", "F 1.21 2.92 1.28", "F 2.56 -1.81 -1.77", "F 0.13 -0.51 3.58", "Y 3.18 1.67 0.94", "F -0.97 -1.62 -3.35", "Y -3.26 1.73 1.10", "F 2.46 -1.75 2.69", "F 0.17 3.95 -0.95", "Y -1.71 -1.79 3.27", "F -3.03 -3.00 0.27", "F -2.08 3.12 -2.06", "F 1.12 -4.14 -0.15", "Y 1.36 -1.78 -3.66", "F -1.94 2.94 2.53", "F -1.09 1.75 -3.99"]}, "warnings_in_any_run_including_those_set_aside": {"cutoff_below_recommended": "The cutoff of 420 eV is below the recommended 500 eV.", "changed_orbitals": "An atom's p, d or f electrons moved to other orbitals or atoms between two SCF runs.", "barrier_in_doubt": "The path is highest at an end point, so it has no barrier, to the accuracy of force_tolerance.", "neb_end_point": "The last end point has a residual force of 0.691 eV/Å, so the barrier from this end point is underestimated."}, "run_times": ["a first look at one charge, with several r²SCAN relaxations side by side, in our DFT code (65 atoms): 186 s on 16 vCPUs (AMD EPYC).", "a stretch of the search, which is many r²SCAN relaxations and elastic bands, in our DFT code, 5 runs (65 to 257 atoms): 2,360 to 6,447 s each on 16 vCPUs (AMD EPYC).", "r²SCAN single point, in our DFT code, 2 runs (65 atoms): 14 to 16 s each on 16 vCPUs (AMD EPYC).", "r²SCAN single point, at the higher cutoff and on the finer mesh, in our DFT code, 7 runs (257 atoms): 71 to 111 s each on 16 vCPUs (AMD EPYC).", "relaxations in r²SCAN and then in HSE06, in our DFT code, 2 runs (65 atoms): 46 to 51 s each on 16 vCPUs (AMD EPYC).", "elastic bands in r²SCAN and then in HSE06, with their ends' relaxations, in our DFT code, 5 runs (65 atoms): 174 to 342 s each on 16 vCPUs (AMD EPYC).", "HSE06 single point, in our DFT code (65 atoms): 37 s on 16 vCPUs (AMD EPYC).", "r²SCAN single points that test a closed shell against spin-polarised states, in our DFT code, 3 runs (65 to 257 atoms): 29 to 233 s each on 16 vCPUs (AMD EPYC)."]}